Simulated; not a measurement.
{"formula": "Ag3PbF7", "space_group": "Cm", "property": "orbital make-up of the electronic states", "method": {"name": "r²SCAN, with Löwdin's projections of the states", "program": "our DFT code", "known_error": "In our tests on 61 crystals, our DFT code and VASP agreed within 0.05 eV on a centre and 1 point on a share nine times in ten, but another choice of orbitals often changes a share by 10 to 60% of itself, and typically moves a centre by 0.1 eV, or by 0.3 for an early metal's d and 0.7 for a metal's p."}, "notes": ["Our DFT code projects the states on free atoms' orbitals, made orthogonal by Löwdin's method, and our own script averages over energy, so counts and shares are approximate.", "A shell's centre is the mean energy of the middle 80% of its filled states, over all its element's atoms, and its marks are the means around their 10% and 90% points. Its count includes its share of the bonds, so a formally empty shell has one too.", "What a shell has below the lowest energy that is counted, as in the 2s bands of N, O and F, is left out, so its count can be short.", "Energies are from the valence-band top, and states are counted down to −12 eV, or −17 for Pb 6s. A shell may have gaps between its marks, so its centre is a mean and needn't be a level. Weight in a distant band can pull a mark far out, and the centre too.", "The shares of the highest filled and the lowest empty state are means over any states that are degenerate with them. Those within 0.3 eV can differ, since a flatter band nearby can outweigh that state.", "These states are calculated without spin–orbit coupling, which would split Pb 6p.", "The remaining notes are on the crystal's structure and ground state.", "r²SCAN puts Cu's and Ag's filled d levels too high, so such a compound's gap is typically 1 to 2 eV too narrow, and can close."], "caution": "Some of these results are doubtful; see the notes after them.", "values": {"filled_shells": {"Ag 4d": {"electrons_per_atom": 9.9, "centre_eV": -0.92, "lower_mark_eV": -2.7, "upper_mark_eV": -0.2}, "Pb 6s": {"electrons_per_atom": 0.8, "centre_eV": -8.29, "lower_mark_eV": -8.4, "upper_mark_eV": -6.4}, "Pb 6p": {"electrons_per_atom": 0.7, "centre_eV": -5.21, "lower_mark_eV": -5.6, "upper_mark_eV": -2.9}, "F 2p": {"electrons_per_atom": 5.6, "centre_eV": -3.9, "lower_mark_eV": -5.4, "upper_mark_eV": -2.2}}, "shares_within_0.3_eV_of_the_valence_band_top_percent": {"Ag 4d": 80, "F 2p": 19, "the rest": 1}, "shares_within_0.3_eV_of_the_conduction_band_bottom_percent": {"Pb 6s": 25, "F 2p": 22, "Ag 4d": 6, "the rest": 46}, "shares_of_the_highest_filled_state_percent": {"Ag 4d": 77, "F 2p": 22}, "shares_of_the_lowest_empty_state_percent": {"Pb 6s": 23, "F 2p": 19, "Ag 4d": 7, "the rest": 50}}, "structure": {"cell": {"a": 7.837, "b": 7.645, "c": 6.326, "beta": 120.55}, "sites": [["Ag", "2a", 0, 0, 0], ["Ag", "4b", -0.0023, 0.2258, 0.4131], ["Pb", "2a", 0.4483, 0, 0.9042], ["F", "2a", 0.1257, 0, 0.716], ["F", "2a", 0.3655, 0, 0.1829], ["F", "2a", 0.6603, 0, 0.7904], ["F", "4b", 0.1425, 0.3073, 0.1577], ["F", "4b", 0.3576, 0.2246, 0.6771]], "relaxed_in": "r²SCAN", "starting_structure": "a calculated one from the Alexandria database"}, "ground_state": {"method": "r²SCAN", "program": "our DFT code", "energy_above_hull_meV_per_atom": 29, "magnetic_order": "none"}, "notes_on_the_results": {"notes": ["The rest of the states lies in shells that aren't named, such as most elements' outer s, or in no orbital, as between the atoms. At the conduction-band bottom it is so large that the named shells are a poor description. Most metals' empty p shells aren't projected on, so their neighbours' counts and shares take in part of that weight.", "The remaining notes are on the crystal's structure and ground state.", "The crystal's relaxation moved far from the starting structure."]}, "run_times": {"this_property": ["Our DFT code, r²SCAN single point with density of states (11 atoms, 6×6×6 k-mesh, 1,210-point k-mesh for the density of states): 45 s on 16 vCPUs (Intel Xeon)."]}}